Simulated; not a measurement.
{"formula": "BaPdF6", "space_group": "R-3m", "property": "refractive index and optical absorption", "method": {"name": "r²SCAN by independent particles, moved to HSE06's gap, without excitons, local fields, phonons or spin–orbit coupling", "program": "dft", "known_error": "In our tests on 54 crystals with direct gaps over 1.2 eV, it missed the refractive index measured below the gap by 3% on average, while Abbe numbers were about a quarter too high, and absorption near the edge was often only half the measured."}, "notes": ["If this gap lies between the filled and the empty d levels of Pd, excitations within that shell can absorb light far below it.", "The onsets share the error of HSE06's gap. We have no test on such crystals, and in our tests on nine compounds of Pd, Pt or Ir without moments, none an oxide, fluoride or chloride, HSE06 missed the measured gap by 0.3 eV on average, either way.", "Coordinates of k are in the reciprocal axes of the conventional cell.", "The remaining notes are on the crystal's structure and ground state.", "In our tests on compounds of Rh, Ir, Pd, Pt or Au with oxygen or a halogen, the gap in r²SCAN was typically 30 to 50% narrower than HSE06's, which may itself be too wide."], "values": {"refractive_index_at_long_wavelengths": 1.71, "electronic_permittivity": 2.93, "refractive_index_at_589_nm": 1.74, "refractive_index_at_589_nm_by_polarisation": {"across c": 1.72, "along c": 1.78}, "birefringence_at_long_wavelengths": 0.057, "birefringence_at_589_nm": 0.061, "abbe_number": 33, "onset_of_direct_absorption_at_1_per_μm_eV": 4.57, "onset_above_band_gap_eV": 0.27, "onset_of_direct_absorption_at_10_per_μm_eV": 5.92, "direct_absorption_at_589_nm_per_μm": 0, "efficiency_of_an_ideal_solar_cell_0.5_μm_thick_by_direct_absorption_percent": 0.0}, "structure": {"cell": {"a": 7.476, "c": 7.179}, "sites": [["Ba", "3a", 0, 0, 0], ["Pd", "3b", 0, 0, 0.5], ["F", "18h", 0.1167, 0.8833, 0.664]], "relaxed_in": "r²SCAN", "starting_structure": "a calculated one from the Open Quantum Materials Database"}, "ground_state": {"method": "r²SCAN", "program": "dft", "energy_above_hull_meV_per_atom": 0, "magnetic_order": "none"}, "notes_on_the_results": {"notes": ["Every transition is moved up by 1.78 eV, which makes the least direct gap 4.36 eV, as in HSE06. The band gap in HSE06 is 4.30 eV, and without phonons nothing is absorbed between the two.", "The transition across r²SCAN's least direct gap, at the zone-boundary point k = (0.5, 0.5, 0), is forbidden or nearly so: its Kane energy 2|p|²/m is under 0.01 eV. The first transition at that point whose mean Kane energy is 1 eV or more lies 2.92 eV higher.", "The polarisations' onsets lie close together: their spread, from where one reaches 1 per μm to where all do, is 0.01 eV.", "Up to 11 eV, the mean ε₂, smoothed, has peaks of 0.38 at 4.8 eV, 4.7 at 6.5 eV and 6.2 at 7.7 eV."]}, "run_times": {"this_property": ["HSE06 single point with band energies (8 atoms, 5×5×5 k-mesh, bands at 4 k-points): 14 s on 16 vCPUs (AMD EPYC).", "r²SCAN single point with independent-particle optics, 2 runs (8 atoms, 175 k-points): 7 s (1 k-point for the optics, 24 empty bands) and 2.1 min (36 empty bands) on 4 vCPUs (AMD EPYC).", "Together these used 13 vCPU-minutes."]}}